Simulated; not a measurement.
{"formula": "ZrGe", "space_group": "Cmcm", "property": "orbital make-up of the electronic states", "method": {"name": "r²SCAN, with Löwdin's projections of the states", "program": "our DFT code", "known_error": "In our tests on 61 crystals, our DFT code and VASP agreed within 0.05 eV on a centre and 1 point on a share nine times in ten, but another choice of orbitals often changes a share by 10 to 60% of itself, and typically moves a centre by 0.1 eV, or by 0.3 for an early metal's d and 0.7 for a metal's p."}, "notes": ["Our DFT code projects the states on free atoms' orbitals, made orthogonal by Löwdin's method, and our own script averages over energy, so counts and shares are approximate.", "A shell's centre is the mean energy of the middle 80% of its filled states, over all its element's atoms, and its marks are the means around their 10% and 90% points. Its count includes its share of the bonds, so a formally empty shell has one too.", "Energies are from the Fermi level, and states are counted down to −17 eV. A shell may have gaps between its marks, so its centre is a mean and needn't be a level. Weight in a distant band can pull a mark far out, and the centre too.", "Densities of states are of both spins, and are converged to about 5%, except beside narrow peaks and in dips. Those at the Fermi level are averaged over about 0.1 eV, so beside a steep edge they take in its tail.", "The rest of the states lies in shells that aren't named, such as most elements' outer s, or in no orbital, as between the atoms. Most metals' empty p shells aren't projected on, so their neighbours' counts and shares take in part of that weight."], "caution": "The crystal's structure or ground state is in some doubt; see the notes after the results.", "values": {"filled_shells": {"Zr 4d": {"electrons_per_atom": 3.2, "centre_eV": -2.42, "lower_mark_eV": -6.7, "upper_mark_eV": -0.6}, "Ge 4s": {"electrons_per_atom": 1.3, "centre_eV": -9.62, "lower_mark_eV": -11.7, "upper_mark_eV": -6.2}, "Ge 4p": {"electrons_per_atom": 2.9, "centre_eV": -3.73, "lower_mark_eV": -7.1, "upper_mark_eV": -1.9}}, "states_at_the_fermi_level_per_eV_per_atom": 0.29, "mean_states_per_eV_per_atom_in_ranges_from_the_fermi_level": {"−1.5 to 0 eV": 0.39, "−0.3 to 0 eV": 0.33, "0 to 0.3 eV": 0.34, "0 to 1.5 eV": 0.55}, "shares_at_the_fermi_level_percent": {"Zr 4d": 76, "Ge 4p": 16, "Ge 4s": 3, "the rest": 5}, "states_at_the_fermi_level_per_eV_per_atom_of_its_element": {"Zr 4d": 0.45, "Ge 4s": 0.017, "Ge 4p": 0.092}}, "structure": {"cell": {"a": 3.826, "b": 10.145, "c": 3.867}, "sites": [["Zr", "4c", 0, 0.1425, 0.25], ["Ge", "4c", 0, 0.4122, 0.25]], "relaxed_in": "r²SCAN", "starting_structure": "a calculated one from the Alexandria database"}, "ground_state": {"method": "r²SCAN", "program": "our DFT code", "energy_above_hull_meV_per_atom": 12, "magnetic_order": "none"}, "notes_on_the_results": {"notes": ["Within 1.5 eV of the Fermi level the density of states, per eV and atom and averaged over about 0.1 eV, is highest (0.75) at the lower end of that range. Within 1.5 eV of the Fermi level it is lowest (0.29) at −0.05 eV.", "The remaining notes are on the crystal's structure and ground state.", "The crystal lies 12 meV per atom above another structure of this formula, one from the Materials Project in space group Pnma."]}, "run_times": {"this_property": ["Our DFT code, r²SCAN single point with density of states (4 atoms, 900 k-points, 5,508-point k-mesh for the density of states): 10 s on 16 vCPUs (AMD EPYC)."]}}